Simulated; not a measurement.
{"material": "amorphous SiO₂/largely crystalline HfO₂ with an oxide layer of 50% Lu and 50% Mg", "family": "dipole layers between amorphous silica and largely crystalline hafnia", "design": {"dopant": "Mg", "codopant": "Lu", "share": 50}, "added_cations_1e14_per_cm2": {"Lu": 3.63, "Mg": 3.63}, "method": "Learned potentials made this structure. NEP89 quenched the two films, and PET-MAD relaxed them, and then, with every mass set to 25 u, melted the middle of the stack at 5000 K, held it at 3200 K for 4.5 ps, cooled it to 1400 K in 9 ps and then to 100 K, and relaxed it. r²SCAN at 500 eV (PAW, Γ point, dipole correction) then relaxed it for up to 12 steps, towards 0.12 eV/Å. Atoms tagged 0 stayed where the potentials put them, and those tagged 2 moved as one body. The undoped stacks' and crystalline oxides' values were calculated beforehand in the DFT code, with the same PAW files. A threshold shift is the vacuum step of a blank, which is the same stack with a layer of HfO₂, less this stack's.", "check_against_measurements": "This method missed its check: for six elements, differences between mean shifts were 0.32 V off, where 0.25 was allowed and predicting no change gives 0.44. That supports a large change's direction, and not its size. The other quantities are unchecked. No measured shift was compared for Lu.", "limits": "There is no silicon channel, gate metal or fixed charge, and the layer was put at the interface by hand. The potentials have no explicit long-range electrostatics. PET-MAD's energies favour large dipoles more than r²SCAN's do, so it probably exaggerates differences between layers. The slab's free faces can set its gap. The melt's height is fixed by an assumed volume for each oxide, which the added thickness mostly repeats.", "note": "This is one small glass. Its step scatters from glass to glass by 0.6 to 1.2 V, depending on the layer, so only the mean of many is a prediction. A state's shares are as the DFT code divides it among the atoms, and another division would give other shares.", "zero_of_the_shifts": "The blank only adds HfO₂ to HfO₂, which should shift nothing, yet its vacuum step lies 0.26 ± 0.05 V from that of the stack with no layer, for an unknown cause. So the zero of these shifts is unsure by about that much, and those from the blank were mostly more negative than the measured ones.", "threshold_shift_of_all_cells_V": {"mean": -0.289, "standard_error": 0.077, "cells": 128, "mean_from_the_stack_with_no_layer": -0.025}, "r2SCAN": {"vacuum_step_hafnia_less_silica_eV": -0.36, "slab_gap_eV": 3.678, "highest_filled_state_shares": {"O": 0.95, "Si": 0.0, "Hf": 0.04, "Lu": 0.01, "Mg": 0.0}, "lowest_empty_state_shares": {"O": 0.55, "Si": 0.02, "Hf": 0.26, "Lu": 0.1, "Mg": 0.06}, "threshold_shift_V": -0.647, "largest_force_left_eV_per_angstrom": 0.101, "dopants": {"Lu": {"effective_coordination_number": 5.29, "oxygen_bond_angstrom": 2.212, "share_of_its_oxygens_on_Si": 0.25, "share_of_its_oxygens_on_Hf": 0.85}, "Mg": {"effective_coordination_number": 4.15, "oxygen_bond_angstrom": 2.004, "share_of_its_oxygens_on_Si": 0.36, "share_of_its_oxygens_on_Hf": 0.71}}, "Si_O_Si_bridges": 42, "oxygens_on_one_Si": 12, "O_O_bonds": 0}, "structure_from_the_learned_potentials": {"cell_angstrom": [10.5, 10.5, 29.0], "elements": "O Si O Si O O O O O O Si O Si O O O O Si O Si O O O Si O O Si O O O O Si Si Si O O Si O Si O O O O O O O Si Si Si O Si O Si Si O Si O O O O Si O Si Si O O O O O O Si O O Hf O O Hf Hf Hf Hf O Hf O O Hf O Hf Hf Hf Hf O Hf O O O Hf O O Hf Hf O O O O O O O O O O O Hf Hf O O O O O Hf O Hf Hf O Hf Hf O O O Hf O O O O O O O Hf O O O O O O O Lu O Mg Lu O Lu Mg Mg O Lu O Mg O O O O O O", "tags": "011100111010010010100100011001100000111000110001110100000111101111111011211212222112122221111221122112222122121211212221211211122221121111121211111111111111111111", "positions_angstrom": [[3.092, 1.121, 7.849], [9.922, 8.507, 11.924], [5.292, 6.23, 9.98], [7.212, 8.291, 11.271], [2.183, 6.984, 6.058], [3.866, 6.94, 8.099], [1.873, 2.286, 9.771], [10.123, 7.876, 10.432], [2.913, 8.677, 11.632], [9.058, 6.115, 8.767], [5.57, 9.843, 13.069], [5.565, 9.463, 7.691], [1.804, 0.98, 8.815], [0.4, 5.419, 10.614], [3.583, 2.873, 6.035], [0.832, 9.074, 6.696], [8.786, 2.907, 11.098], [8.568, 6.41, 7.257], [1.839, 10.177, 9.768], [7.041, 9.083, 8.252], [3.903, 4.361, 8.332], [6.76, 10.176, 14.084], [1.005, 6.893, 8.37], [4.42, 4.039, 6.818], [9.868, 6.897, 6.367], [8.411, 9.138, 11.913], [5.65, 1.842, 11.289], [9.535, 0.22, 5.688], [8.294, 2.97, 8.318], [2.456, 0.93, 11.952], [7.478, 6.688, 11.326], [8.001, 0.454, 6.221], [0.483, 0.132, 6.423], [3.167, 1.306, 6.244], [6.786, 10.088, 5.483], [8.024, 4.979, 6.634], [1.762, 5.206, 11.488], [7.989, 4.432, 13.414], [8.227, 3.021, 12.638], [7.524, 7.674, 7.499], [7.779, 2.079, 6.042], [0.487, 0.898, 7.87], [6.945, 8.884, 9.821], [6.557, 2.615, 12.466], [7.997, 10.326, 7.75], [5.934, 3.531, 7.025], [3.774, 6.914, 6.454], [7.735, 3.013, 9.844], [2.628, 2.358, 11.203], [9.889, 7.437, 13.119], [7.532, 3.424, 6.966], [5.884, 8.442, 12.221], [3.947, 5.738, 9.205], [5.308, 9.598, 6.094], [4.627, 8.132, 5.742], [0.841, 7.464, 6.846], [4.285, 0.281, 5.676], [6.908, 4.347, 10.244], [5.369, 0.396, 11.876], [0.52, 9.674, 12.079], [1.983, 9.936, 11.382], [4.343, 5.45, 5.99], [10.417, 6.56, 9.552], [6.298, 5.588, 11.058], [5.439, 5.372, 12.441], [1.996, 6.138, 12.791], [1.963, 3.649, 11.919], [2.929, 5.655, 10.442], [4.193, 9.428, 13.769], [1.712, 0.873, 5.612], [0.299, 4.654, 16.11], [10.222, 5.932, 15.321], [3.77, 3.022, 21.51], [7.233, 9.097, 15.688], [4.28, 3.017, 17.937], [8.971, 8.268, 23.465], [5.349, 6.677, 16.277], [10.267, 3.017, 23.093], [2.356, 8.269, 21.992], [5.019, 3.017, 23.094], [6.491, 10.017, 21.702], [3.415, 9.184, 15.638], [6.436, 2.46, 15.281], [9.02, 6.516, 21.507], [3.416, 9.938, 19.309], [8.97, 1.27, 23.464], [10.267, 6.516, 23.092], [10.269, 10.016, 23.094], [7.604, 1.267, 21.989], [10.144, 1.996, 15.163], [3.98, 0.781, 15.803], [2.613, 2.227, 15.31], [7.402, 1.256, 19.9], [9.019, 10.016, 21.507], [3.722, 8.27, 23.468], [5.69, 3.885, 14.011], [8.976, 8.43, 16.356], [3.721, 4.774, 23.469], [2.355, 4.77, 21.993], [5.721, 6.698, 19.531], [7.329, 8.011, 19.936], [0.912, 4.767, 23.515], [3.721, 1.27, 23.467], [8.971, 4.769, 23.465], [1.242, 6.519, 21.704], [9.673, 0.73, 16.56], [9.021, 3.018, 21.506], [6.164, 8.266, 23.513], [2.462, 1.289, 19.764], [6.493, 3.017, 21.704], [2.267, 4.784, 19.772], [5.019, 10.016, 23.094], [2.472, 3.001, 18.705], [6.91, 0.063, 17.189], [6.163, 1.267, 23.515], [5.302, 8.736, 16.388], [1.242, 3.018, 21.705], [1.242, 10.019, 21.705], [7.606, 4.767, 21.989], [0.45, 7.516, 18.148], [2.354, 1.269, 21.993], [2.107, 6.509, 18.718], [1.31, 4.977, 17.349], [7.604, 8.268, 21.99], [6.734, 9.934, 19.3], [5.045, 0.705, 18.83], [1.527, 8.605, 15.254], [3.77, 10.018, 21.509], [5.018, 6.516, 23.093], [6.491, 6.517, 21.702], [3.771, 6.52, 21.509], [4.095, 6.444, 18.049], [9.005, 1.987, 13.563], [0.913, 8.268, 23.517], [6.623, 1.814, 10.002], [2.573, 9.608, 17.497], [5.564, 1.543, 16.858], [6.468, 4.863, 19.854], [1.024, 3.638, 15.017], [0.913, 1.267, 23.517], [2.443, 8.191, 19.856], [6.163, 4.766, 23.515], [3.807, 7.102, 14.983], [1.703, 2.23, 17.107], [3.909, 7.261, 12.777], [3.87, 3.346, 14.234], [0.941, 7.041, 14.236], [0.368, 9.365, 16.87], [7.047, 2.672, 17.835], [5.861, 2.879, 19.601], [7.515, 3.836, 16.414], [8.507, 1.147, 18.08], [4.256, 2.62, 11.068], [8.833, 7.63, 18.41], [8.723, 9.69, 18.686], [8.582, 6.296, 14.12], [6.064, 4.928, 15.659], [6.805, 6.764, 17.8], [1.272, 1.024, 14.616], [6.947, 7.267, 14.923], [5.045, 8.715, 19.394], [9.47, 3.671, 16.4]]}, "structure_after_r2SCAN": {"cell_angstrom": [10.5, 10.5, 29.0], "elements": "O Si O Si O O O O O O Si O Si O O O O Si O Si O O O Si O O Si O O O O Si Si Si O O Si O Si O O O O O O O Si Si Si O Si O Si Si O Si O O O O Si O Si Si O O O O O O Si O O Hf O O Hf Hf Hf Hf O Hf O O Hf O Hf Hf Hf Hf O Hf O O O Hf O O Hf Hf O O O O O O O O O O O Hf Hf O O O O O Hf O Hf Hf O Hf Hf O O O Hf O O O O O O O Hf O O O O O O O Lu O Mg Lu O Lu Mg Mg O Lu O Mg O O O O O O", "tags": "011100111010010010100100011001100000111000110001110100000111101111111011211212222112122221111221122112222122121211212221211211122221121111121211111111111111111111", "positions_angstrom": [[3.092, 1.121, 7.849], [9.927, 8.519, 11.889], [5.32, 6.179, 9.956], [7.228, 8.248, 11.25], [2.183, 6.984, 6.058], [3.866, 6.94, 8.099], [1.882, 2.285, 9.766], [10.131, 7.892, 10.397], [2.879, 8.643, 11.62], [9.058, 6.115, 8.767], [5.589, 9.789, 13.03], [5.565, 9.463, 7.691], [1.804, 0.98, 8.815], [0.409, 5.417, 10.605], [3.583, 2.873, 6.035], [0.832, 9.074, 6.696], [8.814, 2.792, 11.052], [8.568, 6.41, 7.257], [1.854, 10.169, 9.75], [7.041, 9.083, 8.252], [3.903, 4.361, 8.332], [6.786, 10.104, 14.044], [1.005, 6.893, 8.37], [4.42, 4.039, 6.818], [9.868, 6.897, 6.367], [8.41, 9.129, 11.877], [5.661, 1.784, 11.261], [9.535, 0.22, 5.688], [8.294, 2.97, 8.318], [2.468, 0.913, 11.935], [7.504, 6.649, 11.294], [8.001, 0.454, 6.221], [0.483, 0.132, 6.423], [3.167, 1.306, 6.244], [6.786, 10.088, 5.483], [8.024, 4.979, 6.634], [1.77, 5.197, 11.482], [8.045, 4.334, 13.332], [8.278, 2.908, 12.6], [7.524, 7.674, 7.499], [7.779, 2.079, 6.042], [0.487, 0.898, 7.87], [6.945, 8.862, 9.811], [6.607, 2.504, 12.435], [7.997, 10.326, 7.75], [5.934, 3.531, 7.025], [3.774, 6.914, 6.454], [7.74, 2.958, 9.838], [2.645, 2.342, 11.199], [9.901, 7.434, 13.066], [7.532, 3.424, 6.966], [5.892, 8.388, 12.18], [3.947, 5.738, 9.205], [5.308, 9.598, 6.094], [4.627, 8.132, 5.742], [0.841, 7.464, 6.846], [4.285, 0.281, 5.676], [6.942, 4.3, 10.255], [5.374, 0.332, 11.829], [0.506, 9.701, 12.046], [1.984, 9.926, 11.368], [4.343, 5.45, 5.99], [10.418, 6.557, 9.549], [6.321, 5.544, 11.049], [5.472, 5.311, 12.425], [1.999, 6.119, 12.785], [1.982, 3.641, 11.9], [2.942, 5.665, 10.446], [4.217, 9.372, 13.726], [1.712, 0.873, 5.612], [0.37, 4.6, 16.007], [10.242, 5.82, 15.172], [4.073, 2.738, 21.438], [7.371, 8.948, 15.57], [4.515, 2.762, 17.954], [9.274, 7.985, 23.393], [5.44, 6.566, 16.229], [10.57, 2.734, 23.021], [2.659, 7.986, 21.92], [5.322, 2.734, 23.022], [6.794, 9.734, 21.63], [3.516, 9.082, 15.611], [6.517, 2.351, 15.236], [9.323, 6.233, 21.435], [3.694, 9.647, 19.262], [9.273, 0.987, 23.392], [10.57, 6.233, 23.02], [10.572, 9.733, 23.022], [7.908, 0.984, 21.917], [10.266, 1.929, 15.1], [4.093, 0.669, 15.801], [2.746, 2.163, 15.385], [7.669, 1.003, 19.827], [9.322, 9.733, 21.435], [4.025, 7.987, 23.396], [5.756, 3.779, 13.984], [9.141, 8.319, 16.208], [4.024, 4.491, 23.397], [2.658, 4.487, 21.921], [5.976, 6.444, 19.465], [7.62, 7.737, 19.845], [1.215, 4.484, 23.443], [4.024, 0.987, 23.395], [9.274, 4.486, 23.393], [1.545, 6.236, 21.632], [9.864, 0.67, 16.513], [9.324, 2.734, 21.434], [6.467, 7.983, 23.441], [2.73, 0.957, 19.754], [6.796, 2.734, 21.632], [2.482, 4.55, 19.679], [5.322, 9.733, 23.022], [2.752, 2.711, 18.821], [7.126, -0.137, 17.107], [6.466, 0.984, 23.443], [5.437, 8.623, 16.329], [1.545, 2.734, 21.633], [1.545, 9.736, 21.633], [7.909, 4.484, 21.917], [0.641, 7.436, 18.131], [2.657, 0.986, 21.921], [2.274, 6.295, 18.623], [1.379, 5.049, 17.184], [7.908, 7.985, 21.918], [7.009, 9.682, 19.225], [5.304, 0.441, 18.782], [1.621, 8.554, 15.227], [4.073, 9.735, 21.437], [5.321, 6.233, 23.021], [6.794, 6.234, 21.63], [4.074, 6.237, 21.437], [4.271, 6.251, 17.985], [9.094, 1.893, 13.514], [1.216, 7.984, 23.445], [6.605, 1.777, 9.951], [2.743, 9.448, 17.489], [5.75, 1.324, 16.804], [6.742, 4.61, 19.759], [1.141, 3.544, 14.995], [1.216, 0.984, 23.445], [2.723, 7.921, 19.797], [6.466, 4.483, 23.443], [3.896, 7.015, 14.948], [1.864, 2.215, 17.201], [3.918, 7.22, 12.755], [3.945, 3.234, 14.198], [0.928, 7.052, 14.213], [0.502, 9.298, 16.899], [7.25, 2.449, 17.762], [6.116, 2.616, 19.559], [7.592, 3.722, 16.395], [8.69, 0.988, 18.014], [4.277, 2.59, 11.062], [9.036, 7.404, 18.226], [8.979, 9.48, 18.564], [8.625, 6.19, 14.004], [6.14, 4.814, 15.612], [6.978, 6.554, 17.683], [1.434, 0.972, 14.651], [7.026, 7.145, 14.818], [5.333, 8.447, 19.348], [9.566, 3.598, 16.332]]}, "run_times": ["melt and quench of 2 cells with the learned potential PET-MAD, 64 runs (162 atoms): 2,270 to 4,951 s each on 4 vCPUs (AMD EPYC, Intel Xeon).", "r²SCAN relaxation, 128 runs (162 atoms): 87 to 965 s each on 16 vCPUs (AMD EPYC, Intel Xeon).", "HSE06 single point, 4 runs (162 atoms): 624 to 1,263 s each on 16 vCPUs (AMD EPYC, Intel Xeon)."]}